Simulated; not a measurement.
{"material": "Tb on BAs(001)", "family": "semiconductors under one contact", "design": {"semiconductor": "BAs", "face": "(001)", "contact": "Tb"}, "name": "Tb on BAs(001)", "semiconductor": "BAs", "semiconductor_face": "(001)", "contact": "Tb", "contact_structure": "hcp", "contact_space_group": "P6_3/mmc", "spin": "none, so any magnetic order is left out", "terminating_element": null, "segregated_element": null, "method": "Periodic cells of alternating semiconductor and contact, each with two interfaces and its own orientation of the contact, which takes the strain. The learned potential PET-MAD chose each cell's endings and arrangement. Our DFT code then relaxed all but the semiconductor's middle in r²SCAN (PAW, 480 eV). A barrier joins r²SCAN's Fermi level to the bulk's HSE06 band edges through the electrostatic potential in that middle, with spin–orbit coupling in the valence edge. It and the interface energy are means of the cell's two interfaces. The interface energy is against the bulk semiconductor and the strained contact, whose strain energy is the learned potential's, at the chemical potentials given, which are in the middle of any range that is left free, and against the pure element for any added atoms. That with no reservoir has each cell at the potentials that favour it least, of those that the two crystals allow. A relaxation has settled once its forces are under 0.12 eV/Å and the next step promises under 0.03 eV, or once they are under 0.35 eV/Å and two steps have gained under 0.03 eV.", "check_against_measurements": {"summary": "The calculated electron barriers were compared with 84 published values, for cleanly laid metals and a few silicides on 16 semiconductors, and their difference between two semiconductors under one contact was 0.42 eV off (root mean square), or 0.38 eV without two partly finished cases. Diamond, SiC, GaN and ZnO were then set aside, as their barriers had been 0.6 to 1.2 eV off in separate checks of changing the contact, and on the other eleven it was 0.30 eV off, against 0.58 eV for predicting none, with barriers that were 0.16 eV too low on average, and nearly 0.4 eV on ZnS, ZnTe and CdTe. The difference between two contacts on one III–V crystal was worse than predicting none, and so was that between two nitrides or other such compounds on Si or Ge. On Ge, counting a later comparison, six of the seven contacts that were calculated under 0.35 eV measure 0.49 to 0.60. The ordered alloys, InAs, GaSb, AlSb, AlP, BP, BAs, BeTe, CdSe, the polar faces of CdS, compound contacts on any of these but Si and Ge, hole barriers, interface energies and the effect of changing the face are unchecked.", "properties": {"electron barrier": {"bar": "missed, with an error in a change of 0.42 eV, against a bar of 0.40 and 1.50 for predicting no change, once two partly finished cases are counted", "least_change_taken_as_resolved": "0.45 eV"}}, "failed": {"a barrier's change between two contacts on one III–V crystal": "an error in a change of 0.22 eV, against a bar of 0.40 and 0.17 for predicting no change", "a barrier's change between two nitrides or other such compounds on Si or Ge": "an error in a change of 0.36 eV, against a bar of 0.40 and 0.26 for predicting no change"}}, "known_limit": "Where our DFT code holds a lanthanide's 4f shell in the core, it uses pslibrary's PAW files with an added f projector. That projector was set by agreement with VASP, so a repeat in VASP isn't wholly independent.", "notes": ["arsenic's chemical potential is against its layers as r²SCAN relaxed them, which lie much further apart than in grey arsenic", "the 4f electrons of Tb are held in the core, as for a trivalent atom", "every interface is clean and at 0 K; the search lets the outer 3 to 4 Å of each crystal mix, which for a reactive metal can take up most or all of the contact, as that may be only 11 Å thick", "the search is short and can miss the lowest arrangement, and the barriers have no image lowering or band bending", "the k-mesh is shifted to leave out the zone's centre, so states at a band's very edge aren't sampled; a negative barrier means that the Fermi level lies in the band, and its size is rough", "VASP supplied the band edges' small steps from the k-mesh to the true extrema, and the spin–orbit shift", "the learned potential was given Y in place of Tb"], "caution": "Some of these results are doubtful; see the notes after them.", "electron_barrier_eV": 0.92, "hole_barrier_eV": 0.84, "hse06_band_gap_eV": 1.76, "interface_energy_J_per_m2": -1.53, "interface_energy_with_no_reservoir_J_per_m2": -1.44, "values_are": "means over the cells", "cells_without_a_result": 0, "barrier_standard_error_eV": 0.14, "barrier_standard_error_is": "from the 0.14 eV by which such a contact's cells usually scatter", "chemical_potentials_against_the_elements_eV": {"B": -0.1, "As": -0.1, "Tb": 0.0}, "cells": [{"contact_face": "(10-11)", "contact_strains_percent": [1.5, -4.3], "area_angstrom2": 68.7, "formula": "As62B54Tb30", "electron_barrier_eV": 0.92, "hole_barrier_eV": 0.84, "interface_energy_J_per_m2": -1.53, "rough_electron_barriers_at_the_semiconductors_upper_and_lower_faces_from_the_field_in_its_middle_eV": [1.04, 0.8], "k_mesh": [4, 4, 1], "largest_force_eV_per_angstrom": 0.086, "relaxation_settled": true, "thickest_mixed_layer_angstrom": 2.8, "contact_atoms": 30, "contact_atoms_over_3.6_angstrom_from_the_semiconductors": 10, "structure_from_the_learned_potential": {"lattice_angstrom": [[-6.769, 0.0, 0.0], [-3.384, -10.154, 0.0], [0.669, -0.524, 37.517]], "species": ["Tb", "Tb", "Tb", "Tb", "Tb", "Tb", "As", "As", "Tb", "Tb", "Tb", "Tb", "Tb", "As", "As", "As", "As", "As", "As", "B", "B", "B", "B", "B", "B", "As", "As", "As", "As", "As", "As", "B", "B", "B", "B", "B", "B", "As", "As", "As", "As", "As", "As", "B", "B", "B", "B", "B", "B", "As", "As", "As", "As", "As", "As", "B", "B", "B", "B", "B", "B", "As", "As", "As", "As", "As", "As", "B", "B", "B", "B", "B", "B", "As", "As", "As", "As", "As", "As", "B", "B", "B", "B", "B", "B", "As", "As", "As", "As", "As", "As", "B", "B", "B", "B", "B", "B", "As", "As", "As", "As", "As", "As", "B", "B", "B", "B", "B", "B", "As", "As", "As", "As", "As", "As", "B", "B", "B", "B", "B", "B", "As", "Tb", "As", "As", "As", "Tb", "Tb", "Tb", "Tb", "As", "Tb", "As", "Tb", "Tb", "Tb", "Tb", "Tb", "Tb", "Tb", "Tb", "Tb", "Tb", "Tb", "Tb", "Tb"], "cartesian_positions_angstrom": [[-6.524, 0.892, -16.928], [-4.369, -6.157, -17.5], [-4.575, -2.709, -16.666], [-6.621, -9.634, -16.248], [-7.622, -6.188, -16.241], [-1.241, -2.606, -15.795], [-5.65, -0.812, -14.844], [-5.075, -7.43, -15.121], [-10.002, -8.653, -13.313], [-3.392, -5.245, -13.825], [-3.464, -1.719, -13.07], [-6.717, -7.952, -12.875], [-6.785, -1.928, -12.462], [-5.12, -10.028, -11.479], [-8.385, -10.068, -11.376], [-1.842, -3.717, -11.4], [-4.963, -3.729, -11.365], [-8.597, -6.575, -11.378], [-4.982, -6.474, -11.358], [-6.744, -10.094, -10.144], [-3.401, -10.093, -10.221], [-6.803, -3.482, -10.259], [-6.784, -6.698, -10.223], [-3.378, -3.438, -10.073], [-3.404, -6.702, -10.065], [-6.772, -1.708, -9.077], [-6.762, -8.388, -8.977], [-3.37, -1.678, -8.992], [-3.406, -8.438, -8.962], [-6.805, -5.06, -8.94], [-3.398, -5.061, -8.822], [-1.678, -1.694, -7.808], [-5.083, -1.681, -7.83], [-8.47, -8.429, -7.794], [-5.092, -8.421, -7.765], [-5.123, -5.068, -7.723], [-8.466, -5.071, -7.717], [-8.472, -10.144, -6.612], [-1.688, 0.013, -6.606], [-5.086, -3.351, -6.576], [-1.667, -3.36, -6.57], [-8.46, -6.764, -6.553], [-5.093, -6.754, -6.538], [-6.778, -6.769, -5.356], [-6.762, -3.357, -5.366], [-3.391, -6.764, -5.372], [-3.379, -3.365, -5.392], [-3.39, 0.005, -5.398], [-6.776, 0.016, -5.387], [-6.766, -5.06, -4.186], [-6.764, -1.677, -4.18], [-3.386, -5.063, -4.195], [-3.385, -1.68, -4.19], [-6.77, -8.466, -4.185], [-3.381, -8.448, -4.186], [-5.077, -8.461, -2.992], [-5.077, -5.077, -2.992], [-8.461, -8.461, -2.992], [-8.461, -5.077, -2.992], [-1.692, -1.692, -2.992], [-5.077, -1.692, -2.992], [-5.077, -6.769, -1.795], [-5.077, -3.384, -1.795], [-8.461, -6.769, -1.795], [-1.692, -3.384, -1.795], [-5.077, -10.154, -1.795], [-8.461, -10.154, -1.795], [-6.769, 0.0, -0.598], [-3.384, -6.769, -0.598], [-3.384, 0.0, -0.598], [-6.769, -6.769, -0.598], [-6.769, -3.384, -0.598], [-3.384, -3.384, -0.598], [-3.384, -8.461, 0.598], [-3.384, -5.077, 0.598], [-6.769, -8.461, 0.598], [-6.769, -5.077, 0.598], [-6.769, -1.692, 0.598], [-3.384, -1.692, 0.598], [-5.077, -1.692, 1.795], [-8.461, -8.461, 1.795], [-1.692, -1.692, 1.795], [-5.077, -8.461, 1.795], [-5.077, -5.077, 1.795], [-8.461, -5.077, 1.795], [-5.077, 0.0, 2.992], [-8.461, -6.769, 2.992], [-1.692, 0.0, 2.992], [-5.077, -6.769, 2.992], [-5.077, -3.384, 2.992], [-1.692, -3.384, 2.992], [-3.39, -3.401, 4.189], [-3.382, 0.005, 4.186], [-6.766, -3.392, 4.186], [-6.772, 0.012, 4.191], [-3.386, -6.757, 4.191], [-6.769, -6.75, 4.188], [-3.381, -1.705, 5.36], [-6.77, -8.437, 5.364], [-6.776, -1.701, 5.366], [-3.386, -8.434, 5.383], [-3.391, -5.081, 5.421], [-6.76, -5.075, 5.412], [-1.696, -1.734, 6.548], [-5.078, -1.75, 6.546], [-8.453, -8.436, 6.574], [-5.088, -8.443, 6.566], [-8.452, -5.064, 6.608], [-5.084, -5.072, 6.643], [-5.102, -0.028, 7.662], [-1.721, -0.006, 7.682], [-5.064, -3.367, 7.823], [-1.664, -3.374, 7.803], [-8.453, -6.763, 7.834], [-5.079, -6.796, 7.846], [-6.749, -10.162, 8.873], [-3.48, -10.136, 8.877], [-3.349, -3.35, 8.994], [-6.75, -3.319, 9.033], [-3.345, -6.802, 9.068], [-6.814, -6.768, 9.117], [-3.434, -1.59, 10.15], [-8.516, -8.856, 10.109], [-3.39, -5.089, 10.192], [-6.725, -1.507, 10.221], [-6.612, -5.021, 10.25], [-5.124, -8.439, 10.375], [-1.738, -3.186, 11.737], [-8.217, -6.435, 12.236], [-5.06, -1.568, 12.581], [-7.058, -9.054, 12.538], [-4.82, -5.09, 12.649], [-3.776, -7.847, 13.072], [-1.708, -0.261, 13.966], [-6.054, -7.346, 14.899], [-7.172, -4.395, 14.898], [-8.612, -9.3, 14.888], [-2.958, -6.381, 15.636], [-3.404, -3.084, 15.184], [-4.283, -8.975, 17.501], [-5.252, -4.686, 17.814], [-6.481, -1.778, 15.906], [-7.543, -7.828, 18.141], [-0.77, -1.809, 18.719], [-3.858, -1.044, 17.859], [-1.703, -4.668, 18.64]]}, "structure_relaxed_in_r2scan": {"lattice_angstrom": [[-6.769, 0.0, 0.0], [-3.384, -10.154, 0.0], [1.088, -0.831, 37.386]], "species": ["Tb", "Tb", "Tb", "Tb", "Tb", "Tb", "As", "As", "Tb", "Tb", "Tb", "Tb", "Tb", "As", "As", "As", "As", "As", "As", "B", "B", "B", "B", "B", "B", "As", "As", "As", "As", "As", "As", "B", "B", "B", "B", "B", "B", "As", "As", "As", "As", "As", "As", "B", "B", "B", "B", "B", "B", "As", "As", "As", "As", "As", "As", "B", "B", "B", "B", "B", "B", "As", "As", "As", "As", "As", "As", "B", "B", "B", "B", "B", "B", "As", "As", "As", "As", "As", "As", "B", "B", "B", "B", "B", "B", "As", "As", "As", "As", "As", "As", "B", "B", "B", "B", "B", "B", "As", "As", "As", "As", "As", "As", "B", "B", "B", "B", "B", "B", "As", "As", "As", "As", "As", "As", "B", "B", "B", "B", "B", "B", "As", "Tb", "As", "As", "As", "Tb", "Tb", "Tb", "Tb", "As", "Tb", "As", "Tb", "Tb", "Tb", "Tb", "Tb", "Tb", "Tb", "Tb", "Tb", "Tb", "Tb", "Tb", "Tb"], "cartesian_positions_angstrom": [[-6.214, 1.625, -16.475], [-3.955, -5.455, -17.19], [-5.046, -2.33, -16.354], [-6.333, -9.411, -16.68], [-7.201, -5.739, -16.074], [-1.736, -2.759, -16.33], [-4.902, -0.006, -14.626], [-5.028, -7.305, -15.046], [-10.146, -8.425, -12.892], [-3.554, -5.128, -13.644], [-3.39, -1.757, -12.979], [-6.798, -8.235, -12.967], [-6.728, -1.939, -13.098], [-5.065, -10.194, -11.457], [-8.476, -10.176, -11.364], [-1.723, -3.617, -11.436], [-5.034, -3.608, -11.429], [-8.511, -6.513, -11.417], [-5.042, -6.581, -11.388], [-6.763, -10.185, -10.198], [-3.395, -10.158, -10.171], [-6.771, -3.443, -10.244], [-6.772, -6.727, -10.225], [-3.374, -3.416, -10.178], [-3.387, -6.753, -10.156], [-6.78, -1.731, -9.018], [-6.766, -8.451, -9.025], [-3.374, -1.717, -8.987], [-3.39, -8.46, -8.975], [-6.77, -5.081, -8.966], [-3.385, -5.079, -8.934], [-1.688, -1.716, -7.79], [-5.081, -1.71, -7.805], [-8.454, -8.467, -7.8], [-5.085, -8.454, -7.793], [-5.082, -5.081, -7.765], [-8.456, -5.079, -7.764], [-8.46, -10.163, -6.604], [-1.693, -0.007, -6.603], [-5.081, -3.384, -6.58], [-1.689, -3.389, -6.572], [-8.456, -6.78, -6.583], [-5.082, -6.776, -6.578], [-6.77, -6.775, -5.38], [-6.768, -3.384, -5.378], [-3.384, -6.776, -5.388], [-3.386, -3.387, -5.383], [-3.385, -0.009, -5.398], [-6.769, -0.002, -5.398], [-6.769, -5.08, -4.186], [-6.769, -1.69, -4.19], [-3.385, -5.081, -4.19], [-3.385, -1.694, -4.19], [-6.769, -8.469, -4.191], [-3.384, -8.466, -4.192], [-5.077, -8.461, -2.992], [-5.077, -5.077, -2.992], [-8.461, -8.461, -2.992], [-8.461, -5.077, -2.992], [-1.692, -1.692, -2.992], [-5.077, -1.692, -2.992], [-5.077, -6.769, -1.795], [-5.077, -3.384, -1.795], [-8.461, -6.769, -1.795], [-1.692, -3.384, -1.795], [-5.077, -10.154, -1.795], [-8.461, -10.154, -1.795], [-6.769, 0.0, -0.598], [-3.384, -6.769, -0.598], [-3.384, 0.0, -0.598], [-6.769, -6.769, -0.598], [-6.769, -3.384, -0.598], [-3.384, -3.384, -0.598], [-3.384, -8.461, 0.598], [-3.384, -5.077, 0.598], [-6.769, -8.461, 0.598], [-6.769, -5.077, 0.598], [-6.769, -1.692, 0.598], [-3.384, -1.692, 0.598], [-5.077, -1.692, 1.795], [-8.461, -8.461, 1.795], [-1.692, -1.692, 1.795], [-5.077, -8.461, 1.795], [-5.077, -5.077, 1.795], [-8.461, -5.077, 1.795], [-5.077, 0.0, 2.992], [-8.461, -6.769, 2.992], [-1.692, 0.0, 2.992], [-5.077, -6.769, 2.992], [-5.077, -3.384, 2.992], [-1.692, -3.384, 2.992], [-3.39, -3.399, 4.188], [-3.386, -0.002, 4.188], [-6.768, -3.397, 4.186], [-6.769, 0.002, 4.193], [-3.388, -6.757, 4.193], [-6.77, -6.761, 4.188], [-3.388, -1.714, 5.37], [-6.778, -8.449, 5.37], [-6.774, -1.713, 5.372], [-3.396, -8.44, 5.38], [-3.39, -5.074, 5.425], [-6.769, -5.076, 5.413], [-1.698, -1.732, 6.551], [-5.08, -1.741, 6.56], [-8.467, -8.44, 6.555], [-5.097, -8.445, 6.562], [-8.455, -5.064, 6.616], [-5.091, -5.066, 6.647], [-5.118, -0.019, 7.671], [-1.736, -0.014, 7.687], [-5.065, -3.362, 7.857], [-1.672, -3.368, 7.828], [-8.465, -6.77, 7.817], [-5.102, -6.792, 7.843], [-6.79, -10.147, 8.867], [-3.473, -10.135, 8.864], [-3.354, -3.36, 9.053], [-6.747, -3.302, 9.092], [-3.369, -6.831, 9.028], [-6.833, -6.77, 9.11], [-3.451, -1.555, 10.157], [-8.548, -8.8, 10.139], [-3.385, -5.149, 10.183], [-6.766, -1.474, 10.251], [-6.636, -5.039, 10.242], [-5.148, -8.514, 10.296], [-1.804, -3.253, 11.556], [-8.17, -6.458, 12.205], [-5.044, -1.573, 12.585], [-7.09, -9.081, 12.551], [-4.829, -5.104, 12.576], [-3.801, -7.823, 12.941], [-1.676, -0.406, 13.692], [-5.885, -7.494, 14.969], [-7.118, -4.438, 14.764], [-8.769, -9.152, 14.878], [-2.824, -6.217, 15.722], [-3.472, -3.146, 15.077], [-3.922, -8.638, 17.788], [-5.274, -4.853, 17.92], [-6.602, -1.739, 15.851], [-7.351, -7.563, 18.119], [0.795, -1.503, 18.752], [-3.095, -0.56, 17.204], [-1.897, -3.769, 18.022]]}}], "notes_on_the_results": {"notes": ["in cell 1 the two interfaces together are rich in the semiconductor's anions, as the search could choose among a face's endings and add atoms; a real contact with fewer to draw on could have another barrier", "in its cell the two crystals have mixed, so the interface isn't abrupt: the barrier there is that of the mixed layer found, and not of the contact's own crystal and face, and the interface energy includes the heat of that reaction, as far as this thin cell and short search let it go", "the search could add or remove atoms at the chemical potentials given, as if from a reservoir, and the interface energy includes what that gained; had the two crystals been their only source, with pure elements left over, the same cells would give −1.44 J/m², or less if those elements reacted in turn"]}, "run_times": ["structure search with the learned potential PET-MAD (146 atoms): 667 s on 16 vCPUs (AMD EPYC).", "r²SCAN relaxation in our DFT code (146 atoms): 412 s on 16 vCPUs (AMD EPYC).", "r²SCAN single point in our DFT code (146 atoms): 884 s on 16 vCPUs (AMD EPYC)."]}